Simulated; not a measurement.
{"material": "amorphous SiO₂/largely crystalline HfO₂ with an oxide layer of 75% Sn and 25% Ti", "family": "dipole layers between amorphous silica and largely crystalline hafnia", "design": {"dopant": "Ti", "codopant": "Sn", "share": 75}, "added_cations_1e14_per_cm2": {"Sn": 5.44, "Ti": 1.81}, "method": "Learned potentials made this structure. NEP89 quenched the two films, and PET-MAD relaxed them, and then, with every mass set to 25 u, melted the middle of the stack at 5000 K, held it at 3200 K for 4.5 ps, cooled it to 1400 K in 9 ps and then to 100 K, and relaxed it. r²SCAN at 500 eV (PAW, Γ point, dipole correction) then relaxed it for up to 12 steps, towards 0.12 eV/Å. Atoms tagged 0 stayed where the potentials put them, and those tagged 2 moved as one body. The undoped stacks' and crystalline oxides' values were calculated beforehand in the DFT code, with the same PAW files. A threshold shift is the vacuum step of a blank, which is the same stack with a layer of HfO₂, less this stack's.", "check_against_measurements": "This method missed its check: for six elements, differences between mean shifts were 0.32 V off, where 0.25 was allowed and predicting no change gives 0.44. That supports a large change's direction, and not its size. The other quantities are unchecked. No measured shift was compared for Sn. Measured with Ti alone, in other stacks: about +0.25 V for 1 nm of its oxide (Maeng et al., Applied Physics Letters 96, 082905, 2010).", "limits": "There is no silicon channel, gate metal or fixed charge, and the layer was put at the interface by hand. The potentials have no explicit long-range electrostatics. PET-MAD's energies favour large dipoles more than r²SCAN's do, so it probably exaggerates differences between layers. The slab's free faces can set its gap. The melt's height is fixed by an assumed volume for each oxide, which the added thickness mostly repeats.", "note": "This is one small glass. Its step scatters from glass to glass by 0.6 to 1.2 V, depending on the layer, so only the mean of many is a prediction. A state's shares are as the DFT code divides it among the atoms, and another division would give other shares.", "zero_of_the_shifts": "The blank only adds HfO₂ to HfO₂, which should shift nothing, yet its vacuum step lies 0.26 ± 0.05 V from that of the stack with no layer, for an unknown cause. So the zero of these shifts is unsure by about that much, and those from the blank were mostly more negative than the measured ones. This layer's mean shift is negative from the blank and positive from the stack with no layer, so the calculation doesn't show which way it moves a threshold.", "threshold_shift_of_all_cells_V": {"mean": -0.177, "standard_error": 0.064, "cells": 120, "mean_from_the_stack_with_no_layer": 0.059}, "r2SCAN": {"vacuum_step_hafnia_less_silica_eV": -1.558, "slab_gap_eV": 2.331, "highest_filled_state_shares": {"O": 0.96, "Si": 0.01, "Hf": 0.02, "Ti": 0.01, "Sn": 0.01}, "lowest_empty_state_shares": {"O": 0.56, "Si": 0.02, "Hf": 0.03, "Ti": 0.04, "Sn": 0.35}, "threshold_shift_V": -0.122, "largest_force_left_eV_per_angstrom": 2.074, "dopants": {"Sn": {"effective_coordination_number": 4.89, "oxygen_bond_angstrom": 2.039, "share_of_its_oxygens_on_Si": 0.27, "share_of_its_oxygens_on_Hf": 0.62}, "Ti": {"effective_coordination_number": 5.02, "oxygen_bond_angstrom": 1.917, "share_of_its_oxygens_on_Si": 0.18, "share_of_its_oxygens_on_Hf": 0.64}}, "Si_O_Si_bridges": 42, "oxygens_on_one_Si": 12, "O_O_bonds": 0}, "structure_from_the_learned_potentials": {"cell_angstrom": [10.5, 10.5, 29.0], "elements": "O O Si O O Si O Si Si O O O Si O O O O O O O O O O Si O O O O O Si Si O Si Si O O O O Si O O O O Si Si O Si Si Si O O Si Si O Si O O O Si O O O Si O Si O O Si O O O Si O O Hf O O O Hf O Hf O O O O O O Hf O O Hf O O O O O Hf O Hf O Hf O Hf O Hf Hf O Hf Hf Hf O Hf O O Hf O O Hf O Hf O Hf O O O O O O O O Hf Hf O Hf O O O O Hf O Hf O O O O Ti Sn Sn O O O O Sn Sn O O O Sn O O Sn O Ti O O O O O", "tags": "101110010000011110111100011001100101111000100010100000101101001000011010121221211211122112111121122211222212222121212122112212211112111222211212111111111111111111111111", "positions_angstrom": [[7.046, 8.275, 11.414], [4.267, 9.809, 8.683], [4.402, 1.601, 10.659], [1.38, 3.64, 11.792], [3.981, 3.117, 10.986], [1.011, 0.326, 6.636], [6.202, 9.382, 6.762], [8.973, 0.59, 11.864], [4.406, 6.244, 7.104], [1.91, 1.123, 5.534], [3.037, 5.492, 7.495], [6.726, 3.792, 5.075], [10.164, 8.204, 6.523], [1.154, 6.827, 9.995], [10.171, 1.705, 12.117], [4.548, 0.746, 11.994], [5.225, 3.756, 16.614], [7.624, 4.59, 7.493], [1.969, 9.299, 10.191], [8.94, 10.147, 13.192], [5.809, 1.49, 9.804], [3.068, 1.131, 9.87], [8.337, 10.475, 7.753], [10.288, 6.881, 9.064], [7.386, 8.302, 8.801], [2.077, 4.02, 9.298], [8.9, 9.972, 10.597], [5.408, 3.419, 7.356], [9.9, 5.67, 8.058], [1.652, 7.996, 11.074], [4.809, 0.406, 13.553], [10.489, 1.35, 7.341], [3.357, 1.663, 6.061], [2.633, 4.029, 10.846], [8.288, 2.269, 6.421], [9.653, 4.282, 13.25], [3.31, 5.398, 11.382], [3.13, 6.058, 13.944], [8.138, 8.501, 10.288], [9.252, 4.658, 5.571], [2.946, 2.609, 7.342], [0.332, 9.541, 5.91], [3.399, 10.337, 14.148], [2.288, 4.052, 7.67], [7.985, 3.82, 6.102], [8.599, 2.178, 9.057], [7.247, 2.256, 10.051], [4.647, 9.438, 7.142], [2.78, 10.216, 9.193], [0.233, 6.815, 5.888], [1.908, 10.267, 7.86], [6.268, 4.406, 8.346], [8.918, 1.454, 7.659], [4.84, 5.424, 5.738], [2.213, 6.229, 15.291], [10.433, 8.205, 8.137], [3.051, 7.794, 11.879], [6.71, 3.81, 9.79], [7.622, 9.087, 7.416], [9.158, 7.224, 10.172], [4.16, 0.255, 6.288], [5.475, 5.844, 8.313], [0.229, 3.1, 12.831], [4.175, 7.852, 6.894], [10.364, 5.351, 6.526], [8.543, 8.26, 6.363], [1.026, 4.237, 6.669], [3.754, 6.482, 12.496], [5.332, 6.658, 12.822], [4.233, 2.712, 5.144], [7.749, 1.667, 11.48], [5.255, 3.833, 5.76], [10.432, 9.391, 18.221], [6.648, 0.625, 23.865], [7.15, 2.231, 19.818], [6.651, 4.124, 23.875], [1.396, 0.622, 23.866], [0.238, 4.107, 20.293], [2.692, 9.365, 23.497], [7.648, 0.745, 16.392], [9.597, 4.134, 18.525], [9.418, 2.372, 22.106], [4.442, 0.533, 16.598], [9.915, 4.172, 16.262], [7.931, 0.247, 19.664], [9.089, 7.624, 23.918], [6.696, 5.871, 21.913], [9.391, 5.533, 14.839], [8.047, 4.083, 19.996], [6.692, 9.374, 21.908], [6.892, 5.87, 19.749], [0.289, 0.702, 20.243], [0.289, 7.693, 20.257], [5.537, 7.488, 20.333], [6.697, 2.381, 21.911], [0.696, 9.529, 15.296], [1.782, 5.867, 19.797], [1.444, 5.868, 21.913], [2.694, 2.368, 23.499], [6.648, 7.626, 23.867], [9.526, 7.515, 18.519], [1.654, 1.496, 16.368], [7.944, 9.371, 23.492], [4.164, 9.367, 22.106], [0.03, 0.622, 22.392], [7.945, 2.37, 23.496], [8.263, 5.779, 18.215], [7.945, 5.871, 23.498], [2.693, 5.866, 23.501], [0.03, 7.621, 22.392], [3.838, 7.618, 23.924], [4.266, 0.535, 18.705], [3.842, 4.117, 23.925], [5.363, 1.763, 14.314], [5.278, 7.619, 22.396], [2.753, 0.511, 20.029], [4.167, 5.869, 22.113], [8.846, 0.208, 17.864], [1.396, 7.618, 23.868], [0.033, 4.122, 22.396], [8.711, 2.231, 18.416], [1.406, 9.488, 19.692], [9.089, 0.619, 23.917], [9.416, 9.372, 22.1], [3.267, 2.322, 18.402], [3.837, 0.613, 23.919], [1.447, 2.378, 21.912], [7.422, 5.349, 15.455], [5.559, 4.175, 20.036], [2.779, 4.095, 20.111], [3.961, 7.662, 18.017], [5.284, 4.121, 22.4], [3.373, 5.734, 18.366], [1.66, 2.388, 19.777], [0.697, 6.621, 14.763], [4.169, 2.371, 22.112], [1.443, 9.369, 21.91], [9.092, 4.12, 23.919], [5.278, 0.619, 22.394], [9.116, 7.182, 16.382], [5.934, 1.71, 16.231], [1.4, 4.121, 23.874], [0.368, 5.915, 18.381], [9.417, 5.871, 22.109], [2.194, 4.725, 15.959], [1.102, 3.201, 16.066], [6.76, 9.082, 19.795], [5.512, 4.676, 14.701], [5.862, 2.013, 18.316], [0.51, 8.288, 12.142], [5.873, 6.559, 17.922], [8.126, 7.534, 20.078], [2.466, 10.3, 15.876], [10.206, 8.676, 13.867], [7.866, 8.812, 17.92], [5.244, 9.241, 18.458], [5.986, 9.831, 13.659], [4.285, 3.986, 18.482], [2.719, 9.59, 17.818], [5.532, 0.623, 20.349], [6.733, 8.064, 13.342], [2.715, 7.761, 19.62], [7.27, 6.95, 16.604], [6.336, 7.732, 15.328], [0.913, 2.799, 14.271], [0.764, 3.034, 18.08], [2.962, 7.346, 16.236], [8.675, 7.353, 13.734]]}, "structure_after_r2SCAN": {"cell_angstrom": [10.5, 10.5, 29.0], "elements": "O O Si O O Si O Si Si O O O Si O O O O O O O O O O Si O O O O O Si Si O Si Si O O O O Si O O O O Si Si O Si Si Si O O Si Si O Si O O O Si O O O Si O Si O O Si O O O Si O O Hf O O O Hf O Hf O O O O O O Hf O O Hf O O O O O Hf O Hf O Hf O Hf O Hf Hf O Hf Hf Hf O Hf O O Hf O O Hf O Hf O Hf O O O O O O O O Hf Hf O Hf O O O O Hf O Hf O O O O Ti Sn Sn O O O O Sn Sn O O O Sn O O Sn O Ti O O O O O", "tags": "101110010000011110111100011001100101111000100010100000101101001000011010121221211211122112111121122211222212222121212122112212211112111222211212111111111111111111111111", "positions_angstrom": [[6.895, 8.115, 11.303], [4.267, 9.809, 8.683], [4.403, 1.466, 10.501], [1.402, 3.496, 11.732], [3.982, 2.938, 11.01], [1.011, 0.326, 6.636], [6.202, 9.382, 6.762], [8.835, 0.586, 11.741], [4.406, 6.244, 7.104], [1.91, 1.123, 5.534], [3.037, 5.492, 7.495], [6.726, 3.792, 5.075], [10.164, 8.204, 6.523], [1.139, 6.777, 10.003], [10.123, 1.59, 11.839], [4.61, 0.378, 11.654], [4.92, 3.771, 16.113], [7.624, 4.59, 7.493], [2.158, 9.157, 10.254], [8.762, 10.27, 13.158], [5.792, 1.494, 9.623], [2.989, 1.101, 9.794], [8.337, 10.475, 7.753], [10.288, 6.881, 9.064], [7.386, 8.302, 8.801], [2.038, 3.928, 9.268], [8.758, 9.891, 10.594], [5.408, 3.419, 7.356], [9.9, 5.67, 8.058], [1.638, 7.909, 11.088], [4.604, 0.182, 13.252], [10.489, 1.35, 7.341], [3.357, 1.663, 6.061], [2.634, 3.825, 10.762], [8.288, 2.269, 6.421], [9.537, 4.117, 12.92], [3.297, 5.24, 11.197], [3.267, 5.412, 13.919], [8.072, 8.412, 10.263], [9.252, 4.658, 5.571], [2.946, 2.609, 7.342], [0.332, 9.541, 5.91], [3.098, 10.263, 13.727], [2.288, 4.052, 7.67], [7.985, 3.82, 6.102], [8.599, 2.178, 9.057], [7.202, 2.265, 9.977], [4.647, 9.438, 7.142], [2.769, 10.138, 9.187], [0.233, 6.815, 5.888], [1.908, 10.267, 7.86], [6.268, 4.406, 8.346], [8.918, 1.454, 7.659], [4.84, 5.424, 5.738], [2.11, 5.669, 15.189], [10.433, 8.205, 8.137], [2.843, 7.479, 12.111], [6.69, 3.824, 9.8], [7.622, 9.087, 7.416], [9.142, 7.187, 10.178], [4.16, 0.255, 6.288], [5.475, 5.844, 8.313], [0.141, 2.953, 12.601], [4.175, 7.852, 6.894], [10.364, 5.351, 6.526], [8.543, 8.26, 6.363], [1.026, 4.237, 6.669], [3.641, 6.139, 12.436], [5.243, 6.263, 12.837], [4.233, 2.712, 5.144], [7.62, 1.659, 11.428], [5.255, 3.833, 5.76], [10.142, 9.145, 17.864], [6.277, 0.392, 23.46], [6.74, 2.065, 19.436], [6.28, 3.891, 23.47], [1.026, 0.389, 23.461], [-0.082, 3.879, 19.898], [2.321, 9.132, 23.092], [7.374, 0.539, 16.112], [9.278, 3.917, 18.182], [9.047, 2.139, 21.701], [4.206, 0.408, 16.173], [9.631, 3.883, 15.957], [7.568, 0.024, 19.228], [8.718, 7.391, 23.513], [6.325, 5.638, 21.509], [9.248, 5.273, 14.547], [7.706, 3.906, 19.61], [6.322, 9.141, 21.503], [6.552, 5.628, 19.362], [-0.076, 0.455, 19.805], [-0.014, 7.446, 19.886], [5.156, 7.256, 19.849], [6.326, 2.148, 21.507], [0.754, 8.859, 15.05], [1.51, 5.605, 19.47], [1.074, 5.635, 21.509], [2.324, 2.135, 23.094], [6.278, 7.392, 23.462], [9.34, 7.274, 18.204], [1.073, 1.008, 16.066], [7.573, 9.138, 23.087], [3.794, 9.134, 21.701], [-0.34, 0.389, 21.987], [7.574, 2.137, 23.091], [7.976, 5.613, 17.824], [7.574, 5.638, 23.094], [2.322, 5.633, 23.096], [-0.341, 7.388, 21.988], [3.467, 7.385, 23.519], [3.975, 0.345, 18.27], [3.472, 3.884, 23.521], [5.165, 1.56, 13.922], [4.908, 7.386, 21.991], [2.443, 0.275, 19.586], [3.796, 5.636, 21.708], [8.653, 0.122, 17.559], [1.025, 7.385, 23.464], [-0.338, 3.889, 21.991], [8.323, 2.064, 18.073], [1.113, 9.251, 19.336], [8.718, 0.386, 23.512], [9.045, 9.139, 21.695], [2.856, 2.07, 17.888], [3.466, 0.38, 23.514], [1.076, 2.145, 21.507], [7.197, 5.16, 14.942], [5.218, 3.929, 19.641], [2.45, 3.786, 19.691], [3.777, 7.453, 17.823], [4.913, 3.888, 21.995], [3.206, 5.537, 18.223], [1.32, 2.101, 19.41], [0.689, 5.989, 14.544], [3.798, 2.138, 21.707], [1.072, 9.136, 21.505], [8.721, 3.886, 23.514], [4.907, 0.386, 21.989], [9.012, 6.875, 16.05], [5.725, 1.59, 15.792], [1.029, 3.888, 23.469], [0.124, 5.656, 18.018], [9.046, 5.638, 21.705], [2.075, 4.24, 15.977], [0.821, 2.817, 15.878], [6.483, 8.846, 19.436], [5.126, 5.434, 14.99], [5.458, 1.996, 17.862], [0.441, 8.383, 12.001], [5.637, 6.266, 17.473], [7.804, 7.321, 19.687], [2.281, 10.084, 15.511], [9.914, 8.776, 13.599], [7.62, 8.495, 17.454], [5.051, 9.08, 18.06], [5.658, 9.52, 13.629], [3.918, 3.713, 18.067], [2.556, 9.284, 17.393], [5.189, 0.511, 19.91], [6.529, 7.866, 13.182], [2.392, 7.557, 19.294], [7.213, 6.865, 16.407], [5.897, 7.383, 15.134], [0.711, 2.594, 14.082], [0.315, 2.642, 17.76], [3.047, 6.784, 15.953], [8.486, 7.343, 13.549]]}, "run_times": ["melt and quench of 2 cells with the learned potential PET-MAD, 64 runs (168 atoms): 2,033 to 5,583 s each on 4 vCPUs (AMD EPYC, Intel Xeon).", "r²SCAN relaxation, 127 runs (168 atoms): 109 to 1,089 s each on 16 vCPUs (AMD EPYC, Intel Xeon).", "HSE06 single point, 3 runs (168 atoms): 490 to 1,494 s each on 16 vCPUs (AMD EPYC, Intel Xeon)."]}